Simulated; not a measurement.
{"material": "amorphous SiO₂/largely crystalline HfO₂ with an oxide layer of 75% Sr and 25% Te", "family": "dipole layers between amorphous silica and largely crystalline hafnia", "design": {"dopant": "Te", "codopant": "Sr", "share": 75}, "added_cations_1e14_per_cm2": {"Sr": 5.44, "Te": 1.81}, "method": "Learned potentials made this structure. NEP89 quenched the two films, and PET-MAD relaxed them, and then, with every mass set to 25 u, melted the middle of the stack at 5000 K, held it at 3200 K for 4.5 ps, cooled it to 1400 K in 9 ps and then to 100 K, and relaxed it. r²SCAN at 500 eV (PAW, Γ point, dipole correction) then relaxed it for up to 12 steps, towards 0.12 eV/Å. Atoms tagged 0 stayed where the potentials put them, and those tagged 2 moved as one body. The undoped stacks' and crystalline oxides' values were calculated beforehand in the DFT code, with the same PAW files. A threshold shift is the vacuum step of a blank, which is the same stack with a layer of HfO₂, less this stack's.", "check_against_measurements": "This method missed its check: for six elements, differences between mean shifts were 0.32 V off, where 0.25 was allowed and predicting no change gives 0.44. That supports a large change's direction, and not its size. The other quantities are unchecked. Measured with Sr alone, in other stacks: the most negative of five caps of unknown dose (Kirsch et al., Applied Physics Letters, 2008), whose shifts were 0.25 to 0.6 V in size (Sivasubramani et al., VLSI Symposium 2007). No measured shift was compared for Te.", "limits": "There is no silicon channel, gate metal or fixed charge, and the layer was put at the interface by hand. The potentials have no explicit long-range electrostatics. PET-MAD's energies favour large dipoles more than r²SCAN's do, so it probably exaggerates differences between layers. The slab's free faces can set its gap. The melt's height is fixed by an assumed volume for each oxide, which the added thickness mostly repeats.", "note": "This is one small glass. Its step scatters from glass to glass by 0.6 to 1.2 V, depending on the layer, so only the mean of many is a prediction. A state's shares are as the DFT code divides it among the atoms, and another division would give other shares.", "zero_of_the_shifts": "The blank only adds HfO₂ to HfO₂, which should shift nothing, yet its vacuum step lies 0.26 ± 0.05 V from that of the stack with no layer, for an unknown cause. So the zero of these shifts is unsure by about that much, and those from the blank were mostly more negative than the measured ones.", "threshold_shift_of_all_cells_V": {"mean": -1.175, "standard_error": 0.09, "cells": 128, "mean_from_the_stack_with_no_layer": -0.911}, "r2SCAN": {"vacuum_step_hafnia_less_silica_eV": -1.052, "slab_gap_eV": 3.819, "highest_filled_state_shares": {"O": 0.94, "Si": 0.0, "Hf": 0.04, "Sr": 0.02, "Te": 0.0}, "lowest_empty_state_shares": {"O": 0.48, "Si": 0.02, "Hf": 0.21, "Sr": 0.04, "Te": 0.25}, "threshold_shift_V": -0.119, "largest_force_left_eV_per_angstrom": 0.091, "dopants": {"Sr": {"effective_coordination_number": 5.18, "oxygen_bond_angstrom": 2.504, "share_of_its_oxygens_on_Si": 0.38, "share_of_its_oxygens_on_Hf": 0.58}, "Te": {"effective_coordination_number": 2.84, "oxygen_bond_angstrom": 1.869, "share_of_its_oxygens_on_Si": 0.17, "share_of_its_oxygens_on_Hf": 0.17}}, "Si_O_Si_bridges": 44, "oxygens_on_one_Si": 8, "O_O_bonds": 0}, "structure_from_the_learned_potentials": {"cell_angstrom": [10.5, 10.5, 29.0], "elements": "O O O O O Si Si O O O O O O O Si O O Si O O O Si Si Si Si O O Si O O O Si O Si O O O O O O O Si O O O Si O Si O O Si Si O O Si O Si O O Si Si O O O Si O Si O O Si O Si Hf Hf Hf Hf Hf O O O O Hf O O Hf O Hf Hf Hf O O O O Hf O Hf O O O O O O O O O O O O O O O Hf Hf O Hf O Hf O O O Hf O Hf O O O O Hf O Hf O Hf Hf Hf O O O O O O O O O Hf O Sr O Sr Sr O Sr O Sr O O Sr O O Te O Te O", "tags": "111011110011111000011110100010110000011011011000010000010010110001100001212121212122212122111222111222212211211212212212111122111111212212212211111111111111111111", "positions_angstrom": [[2.711, 9.092, 15.507], [2.47, 7.506, 10.156], [10.04, 9.359, 12.212], [6.349, 4.383, 5.543], [6.726, 9.005, 9.013], [2.856, 6.057, 10.801], [9.992, 10.445, 13.412], [4.472, 5.805, 10.737], [3.03, 7.819, 5.895], [0.044, 4.913, 8.273], [10.056, 0.21, 9.884], [7.928, 2.952, 12.103], [7.704, 9.932, 11.212], [7.06, 5.098, 11.012], [1.106, 9.27, 15.31], [4.617, 9.996, 6.064], [5.6, 1.878, 5.549], [1.66, 4.864, 8.33], [2.139, 3.711, 7.297], [2.234, 4.788, 9.836], [6.185, 7.724, 11.228], [7.603, 3.592, 10.652], [2.48, 8.828, 9.223], [7.954, 4.515, 5.807], [6.011, 6.24, 10.528], [3.749, 8.804, 8.244], [10.024, 2.492, 7.229], [2.183, 3.877, 5.676], [6.424, 2.837, 9.829], [4.959, 3.397, 7.622], [8.86, 10.046, 14.486], [9.123, 2.875, 13.254], [3.728, 3.622, 5.246], [8.817, 10.15, 5.943], [9.662, 0.844, 5.212], [1.021, 2.878, 5.081], [1.15, 9.013, 8.242], [3.236, 1.302, 12.111], [6.361, 6.403, 8.964], [2.187, 6.271, 7.734], [9.907, 1.447, 12.793], [3.758, 0.63, 10.782], [5.723, 0.973, 8.022], [9.459, 8.428, 9.728], [2.604, 10.14, 10.156], [6.803, 7.678, 8.094], [1.872, 5.429, 5.268], [10.202, 9.527, 8.726], [5.679, 7.827, 6.925], [0.971, 10.412, 14.125], [5.149, 3.364, 5.995], [10.038, 2.383, 5.601], [9.385, 9.998, 7.444], [8.171, 4.303, 7.422], [5.798, 0.552, 6.44], [4.003, 1.863, 9.696], [9.48, 3.697, 8.171], [8.848, 3.365, 5.061], [8.601, 2.614, 14.755], [4.233, 8.568, 6.73], [6.376, 9.226, 10.586], [8.968, 3.431, 9.709], [7.244, 10.468, 6.06], [8.555, 5.945, 5.29], [9.135, 7.288, 6.01], [2.216, 5.803, 12.204], [5.281, 2.315, 8.809], [8.223, 7.359, 7.369], [0.26, 7.228, 6.188], [1.817, 6.752, 6.223], [8.934, 8.699, 5.208], [9.25, 9.621, 10.85], [1.022, 1.284, 23.503], [5.294, 4.873, 19.769], [3.616, 3.035, 22.418], [0.038, 8.207, 19.691], [8.864, 6.534, 22.395], [3.862, 3.041, 20.217], [2.5, 4.783, 22.122], [9.029, 10.077, 20.255], [7.745, 4.785, 22.11], [2.897, 3.046, 18.29], [4.987, 3.039, 23.891], [7.429, 10.029, 23.928], [6.281, 1.283, 23.514], [2.374, 2.62, 16.324], [3.617, 6.536, 22.415], [7.87, 3.084, 18.794], [8.862, 10.034, 22.394], [2.173, 3.032, 23.939], [3.925, 7.988, 18.178], [3.932, 6.445, 20.302], [4.083, 1.405, 18.161], [6.281, 4.784, 23.511], [10.231, 3.034, 23.87], [1.026, 4.782, 23.505], [9.351, 3.051, 20.281], [1.318, 1.872, 18.694], [1.156, 6.569, 20.139], [5.026, 1.291, 21.933], [5.027, 8.285, 21.931], [7.43, 6.535, 23.926], [2.172, 6.535, 23.932], [8.039, 6.87, 16.333], [7.746, 8.284, 22.107], [10.273, 1.288, 21.913], [6.736, 4.656, 18.105], [6.451, 3.119, 20.181], [10.274, 8.288, 21.915], [4.902, 7.33, 14.538], [0.312, 9.968, 16.556], [6.283, 8.282, 23.51], [7.997, 6.333, 18.258], [7.429, 3.036, 23.928], [1.025, 8.286, 23.502], [4.112, 4.753, 18.178], [3.614, 10.038, 22.414], [4.985, 10.038, 23.886], [6.372, 6.77, 19.427], [2.171, 10.035, 23.935], [8.995, 8.595, 16.087], [9.089, 6.497, 20.123], [5.193, 1.266, 19.765], [6.278, 9.854, 19.609], [10.232, 6.536, 23.869], [4.986, 6.536, 23.891], [9.244, 4.684, 18.24], [4.954, 8.26, 19.816], [3.909, 10.069, 20.285], [2.515, 6.451, 18.211], [1.1, 7.854, 18.01], [0.016, 4.941, 19.852], [8.863, 3.035, 22.395], [10.484, 1.092, 19.876], [2.498, 1.287, 22.12], [10.274, 4.783, 21.917], [2.604, 5.985, 16.339], [2.501, 8.288, 22.122], [5.024, 4.789, 21.932], [9.183, 1.391, 18.27], [10.23, 10.04, 23.868], [7.745, 1.284, 22.116], [1.044, 9.921, 19.868], [7.862, 10.264, 18.533], [5.116, 10.184, 10.885], [1.214, 5.677, 14.331], [1.527, 4.548, 18.636], [4.934, 5.376, 15.895], [2.563, 9.999, 18.004], [2.608, 3.609, 13.844], [6.773, 1.094, 15.212], [7.514, 9.803, 16.656], [0.004, 1.92, 16.262], [10.225, 4.018, 13.127], [6.713, 1.495, 18.246], [1.56, 3.112, 11.737], [5.11, 10.171, 14.383], [0.217, 7.958, 14.983], [3.377, 2.159, 14.697], [5.008, 2.942, 15.196], [3.997, 8.793, 13.931], [8.948, 8.373, 18.24]]}, "structure_after_r2SCAN": {"cell_angstrom": [10.5, 10.5, 29.0], "elements": "O O O O O Si Si O O O O O O O Si O O Si O O O Si Si Si Si O O Si O O O Si O Si O O O O O O O Si O O O Si O Si O O Si Si O O Si O Si O O Si Si O O O Si O Si O O Si O Si Hf Hf Hf Hf Hf O O O O Hf O O Hf O Hf Hf Hf O O O O Hf O Hf O O O O O O O O O O O O O O O Hf Hf O Hf O Hf O O O Hf O Hf O O O O Hf O Hf O Hf Hf Hf O O O O O O O O O Hf O Sr O Sr Sr O Sr O Sr O O Sr O O Te O Te O", "tags": "111011110011111000011110100010110000011011011000010000010010110001100001212121212122212122111222111222212211211212212212111122111111212212212211111111111111111111", "positions_angstrom": [[2.758, 8.801, 15.462], [2.475, 7.494, 10.167], [10.065, 9.074, 12.182], [6.349, 4.383, 5.543], [6.736, 8.996, 9.017], [2.87, 6.044, 10.803], [9.97, 10.11, 13.43], [4.486, 5.781, 10.726], [3.03, 7.819, 5.895], [0.044, 4.913, 8.273], [10.078, 0.149, 9.933], [8.056, 2.926, 12.123], [7.745, 9.851, 11.238], [7.073, 5.052, 11.023], [1.147, 8.99, 15.306], [4.617, 9.996, 6.064], [5.6, 1.878, 5.549], [1.66, 4.864, 8.33], [2.139, 3.711, 7.297], [2.253, 4.788, 9.825], [6.204, 7.681, 11.231], [7.65, 3.547, 10.682], [2.481, 8.818, 9.226], [7.954, 4.515, 5.807], [6.033, 6.2, 10.526], [3.749, 8.804, 8.244], [10.024, 2.492, 7.229], [2.183, 3.877, 5.676], [6.453, 2.804, 9.852], [4.959, 3.397, 7.622], [8.883, 9.627, 14.512], [9.21, 2.569, 13.284], [3.728, 3.622, 5.246], [8.817, 10.15, 5.943], [9.662, 0.844, 5.212], [1.021, 2.878, 5.081], [1.15, 9.013, 8.242], [3.323, 1.226, 12.141], [6.378, 6.392, 8.963], [2.187, 6.271, 7.734], [9.744, 1.067, 12.766], [3.805, 0.587, 10.784], [5.723, 0.973, 8.022], [9.453, 8.387, 9.67], [2.634, 10.124, 10.16], [6.803, 7.678, 8.094], [1.872, 5.429, 5.268], [10.202, 9.527, 8.726], [5.679, 7.827, 6.925], [0.955, 10.139, 14.136], [5.149, 3.364, 5.995], [10.038, 2.383, 5.601], [9.385, 9.998, 7.444], [8.171, 4.303, 7.422], [5.798, 0.552, 6.44], [4.026, 1.856, 9.722], [9.48, 3.697, 8.171], [8.848, 3.365, 5.061], [8.673, 2.299, 14.784], [4.233, 8.568, 6.73], [6.41, 9.184, 10.598], [8.982, 3.409, 9.701], [7.244, 10.468, 6.06], [8.555, 5.945, 5.29], [9.135, 7.288, 6.01], [2.254, 5.727, 12.212], [5.299, 2.315, 8.82], [8.223, 7.359, 7.369], [0.26, 7.228, 6.188], [1.817, 6.752, 6.223], [8.934, 8.699, 5.208], [9.284, 9.515, 10.861], [1.177, 0.87, 23.564], [5.419, 4.463, 19.814], [3.771, 2.62, 22.479], [0.159, 7.819, 19.75], [9.02, 6.12, 22.456], [4.003, 2.632, 20.257], [2.655, 4.368, 22.184], [9.171, 9.667, 20.308], [7.9, 4.37, 22.172], [3.034, 2.647, 18.329], [5.142, 2.624, 23.953], [7.584, 9.614, 23.989], [6.436, 0.868, 23.576], [2.489, 2.343, 16.325], [3.772, 6.121, 22.477], [7.989, 2.676, 18.88], [9.018, 9.619, 22.455], [2.328, 2.617, 24.0], [4.046, 7.582, 18.244], [4.065, 6.028, 20.36], [4.2, 0.992, 18.202], [6.437, 4.369, 23.573], [10.386, 2.619, 23.931], [1.181, 4.367, 23.566], [9.498, 2.642, 20.34], [1.451, 1.468, 18.721], [1.275, 6.173, 20.19], [5.181, 0.876, 21.994], [5.182, 7.87, 21.992], [7.585, 6.12, 23.987], [2.327, 6.12, 23.993], [8.161, 6.457, 16.385], [7.901, 7.869, 22.168], [10.428, 0.873, 21.974], [6.872, 4.248, 18.201], [6.592, 2.714, 20.268], [10.429, 7.874, 21.976], [4.866, 7.017, 14.518], [0.402, 9.644, 16.594], [6.438, 7.867, 23.571], [8.123, 5.922, 18.32], [7.585, 2.621, 23.989], [1.18, 7.871, 23.564], [4.244, 4.355, 18.215], [3.77, 9.623, 22.476], [5.141, 9.623, 23.948], [6.497, 6.374, 19.474], [2.326, 9.62, 23.997], [9.078, 8.193, 16.138], [9.214, 6.091, 20.181], [5.304, 0.847, 19.816], [6.409, 9.43, 19.658], [10.387, 6.121, 23.93], [5.141, 6.121, 23.952], [9.387, 4.281, 18.287], [5.086, 7.852, 19.877], [4.044, 9.665, 20.342], [2.624, 6.06, 18.318], [1.222, 7.481, 18.077], [0.136, 4.534, 19.916], [9.018, 2.62, 22.456], [10.62, 0.691, 19.922], [2.653, 0.872, 22.181], [10.429, 4.368, 21.978], [2.661, 5.612, 16.44], [2.656, 7.873, 22.183], [5.179, 4.374, 21.993], [9.308, 0.985, 18.325], [10.385, 9.625, 23.93], [7.9, 0.869, 22.178], [1.179, 9.525, 19.918], [7.99, 9.855, 18.592], [5.161, 10.153, 10.879], [1.338, 5.408, 14.43], [1.675, 4.13, 18.751], [4.95, 5.044, 15.878], [2.672, 9.586, 18.03], [3.003, 3.552, 13.922], [6.88, 0.708, 15.292], [7.612, 9.402, 16.72], [0.105, 1.627, 16.332], [10.462, 3.573, 13.26], [6.834, 1.085, 18.34], [1.854, 3.134, 11.793], [5.158, 9.85, 14.429], [0.3, 7.643, 14.999], [3.513, 1.951, 14.706], [5.165, 2.554, 15.314], [4.037, 8.513, 13.912], [9.072, 7.969, 18.283]]}, "run_times": ["melt and quench of 2 cells with the learned potential PET-MAD, 64 runs (162 atoms): 2,706 to 5,179 s each on 4 vCPUs (AMD EPYC, Intel Xeon).", "r²SCAN relaxation, 128 runs (162 atoms): 121 to 1,333 s each on 16 vCPUs (AMD EPYC, Intel Xeon).", "HSE06 single point, 4 runs (162 atoms): 609 to 1,243 s each on 16 vCPUs (AMD EPYC, Intel Xeon)."]}